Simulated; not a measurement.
{"formula": "CuSbSe3", "space_group": "Cmc2_1", "property": "Bader charges", "method": {"name": "r²SCAN+rVV10, with Bader's analysis of the density", "program": "our DFT code", "known_error": "In our tests on over 100 crystals, our DFT code's and VASP's mean charges of an element differed by 0.01 e in the median, and by about 0.3 e at most, in perchlorates, where our DFT code's match a calculation with all the electrons."}, "notes": ["Sites are numbered by element in the order of the structure's list, and are given only where an element's atoms differ by 0.05 e or more.", "A Bader charge is not an oxidation state: in a salt it's usually smaller, and in an alloy it also counts how the atoms share the space.", "Our own script averages the atoms' charges, and gives any maximum of the density on a bond between two like atoms of a non-metal or metalloid to those atoms.", "Electrons between the atoms, as in an electride, count as an atom's unless the density has a maximum there.", "The values leave out spin–orbit coupling."], "structure": {"cell": {"a": 3.944, "b": 19.008, "c": 6.406}, "sites": [["Cu", "4a", 0, 0.1211, 0], ["Sb", "4a", 0, 0.3461, 0.0398], ["Se", "4a", 0, 0.0818, 0.3448], ["Se", "4a", 0, 0.2237, 0.7892], ["Se", "4a", 0, 0.4332, 0.3574]], "relaxed_in": "r²SCAN+rVV10", "starting_structure": "a calculated one from the Alexandria database"}, "values": {"mean_charges_e": {"Cu": 0.48, "Sb": 1.1, "Se": -0.53}, "charges_of_unlike_sites_e": {"Se1": -0.51, "Se2": -0.58, "Se3": -0.49}, "mean_basin_volumes_Å3": {"Cu": 14.6, "Sb": 20.3, "Se": 28.4}}, "ground_state": {"method": "r²SCAN+rVV10", "program": "our DFT code", "energy_above_hull_meV_per_atom": 107, "magnetic_order": "none"}, "run_times": {"this_property": ["Our DFT code, r²SCAN+rVV10 single point with Bader charges (10 atoms, 360 k-points): 27 s on 16 vCPUs (AMD EPYC)."]}}